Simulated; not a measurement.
{"formula": "ErCu2Si2", "space_group": "I4/mmm", "property": "relaxed structure and formation energy", "method": {"name": "r²SCAN", "program": "our DFT code", "known_error": "On compounds of trivalent lanthanides with 4f in the core in our tests, it missed measured volumes by 1.5% and five formation enthalpies by 0.1 eV per atom on average. Its competing phases and elements may have used one too. Put on one zero, their energies agreed within 0.13 meV per atom in nine of ten, but about one magnetic run in fifty ended in another state."}, "notes": ["A learned potential took the relaxation's first steps, and DFT finished it. No distortion of lower symmetry was looked for, except any that an order of spins or orbitals brings, so the crystal may be unstable against one.", "The hull is built from a list of measured and predicted phases of these elements, in the same method. Most of those were relaxed by a learned potential and then loosely by DFT, which in a few left the potential's cell as it was.", "The states at the Fermi level are averaged over about 0.1 eV.", "Our list of phases has no other structure of this formula, so none was compared.", "Er is calculated as trivalent, with its 4f electrons held in the core, so their moment and levels are left out. Its PAW file is pslibrary's, regenerated with an added f projector that was set by agreement with VASP."], "structure": {"cell": {"a": 3.927, "c": 9.907}, "sites": [["Er", "2a", 0, 0, 0], ["Cu", "4d", 0, 0.5, 0.25], ["Si", "4e", 0, 0, 0.3825]], "relaxed_in": "r²SCAN", "before_relaxation": {"source": "a calculated one from the Materials Project", "space_group": "I4/mmm", "cell": {"a": 3.919, "c": 9.936}, "sites": [["Er", "2a", 0, 0, 0], ["Cu", "4d", 0, 0.5, 0.25], ["Si", "4e", 0, 0, 0.3829]]}}, "values": {"formation_energy_eV_per_atom": -0.622, "energy_above_hull_meV_per_atom": 0, "band_gap_eV": 0.0, "states_at_fermi_level_per_eV_per_atom": 0.22, "unenhanced_sommerfeld_coefficient_mJ_per_K2_per_mol_of_atoms": 0.51, "density_g_per_cm3": 7.62, "volume_Å3_per_atom": 15.28, "magnetic_order_without_4f_moments": "none", "dimensions_of_bonding": 3, "is_polar": false, "nearest_neighbours_Å": {"Si–Si": 2.33, "Cu–Si": 2.36, "Er–Si": 3.01}, "neighbours": {"Er": "8 Si at 3.01 Å and 8 Cu at 3.16 Å", "Cu": "4 Si at 2.36 Å, 4 Cu at 2.78 Å and 4 Er at 3.16 Å", "Si": "1 Si at 2.33 Å, 4 Cu at 2.36 Å and 4 Er at 3.01 Å"}, "shortest_distances_of_other_pairs_Å": {"Er–Er": 3.93}, "lowest_mixture_of_other_formulas": [{"formula": "Er3Cu4Si4", "space_group": "Immm", "share_of_atoms": 0.733, "formation_energy_eV_per_atom": -0.687, "structure_is_from": "the Materials Project"}, {"formula": "Cu4Si", "space_group": "P2_13", "share_of_atoms": 0.167, "formation_energy_eV_per_atom": -0.081, "structure_is_from": "our own calculations"}, {"formula": "Si", "share_of_atoms": 0.1}], "energy_above_that_mixture_meV_per_atom": -105}, "notes_on_the_results": {"notes": ["The formation energy is relative to hcp Er (with weak ferromagnetic 5d moments in r²SCAN; another order or stacking of that metal may lie slightly lower), fcc Cu and diamond Si.", "The relaxed crystal is itself among the listed phases, one from the Materials Project, and the Materials Project or the COD lists a sample in its space group.", "Formation energies here have false steps from one lanthanide to the next. The energy above the hull mostly cancels these steps. These calculations overstate the lanthanides' contraction. In our r²SCAN tests against measured cells, insulators' volumes were typically 2% too large with Pr or Nd and 1 to 2% too small with Dy to Tm, against 0.5% too large with Y, La or Lu.", "No lower state came from starting with parallel spins."]}, "run_times": {"relaxation_and_ground_state": ["The learned potential PET-OMat, first guess at the structure, which DFT may not use (5 atoms): 8 s on 4 vCPUs (AMD EPYC).", "Our DFT code, r²SCAN single point, 5 runs (5 atoms): from 4 s (400 k-points, light settings) to 7 s (1,125 k-points) on 4 vCPUs (AMD EPYC), summing to 27 s.", "Our DFT code, r²SCAN relaxation, 2 runs (5 atoms, 5 steps): 10 s (512 k-points) and 13 s (1,125 k-points) on 4 vCPUs (AMD EPYC).", "Our DFT code, r²SCAN single point with band energies (5 atoms, 576 k-points, bands at 284 k-points): 12 s on 4 vCPUs (AMD EPYC).", "Together these used 4.7 vCPU-minutes."]}}